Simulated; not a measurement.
{"title": "A matched pair for the selective deposition of Mo: MoOF₄, with no inhibitor, on Mo(110) and on SiOCH", "precursor": "MoOF₄ [tetrafluorooxomolybdenum]", "co-reactant": "H₂ [hydrogen]", "series": ["Selective deposition: each precursor, with no inhibitor, on two surfaces. The first is bare Mo(110), and the second is methylated amorphous SiO₂ (a model of SiOCH), with 2.8 Si–CH₃ and 1.4 OH per nm²", "Selective deposition: MoOF₄ [tetrafluorooxomolybdenum], with no inhibitor, on two surfaces. The first is bare Mo(110), and the second is each member in turn"], "method": "Plane-wave PAW DFT, on periodic slabs. Learned potentials quenched any glass and proposed the poses and paths, and r²SCAN+rVV10 refined the lowest, so it gives the structures, bond lengths and charges. The other functionals' energies are single points on those structures, with hybrids only where the slab has a gap. A lower pose or path may exist, and only a few sorts of first reaction were searched.", "known_errors": "Such calculations failed our test of whether they predict a measured selectivity. A kinetic rule, which we fixed beforehand, turned their energies into a call of growth on one surface, on the other, or with no selectivity. It was right for 22 of 50 published cases (44%), where always saying “no selectivity” is right for 25. Of the 25 selective cases it got 6 and had 3 backwards, and it called 9 of the other 25 selective. Where all the functionals agreed it was right for 19 of 38. On 24 further cases it got 11, as does that same guess. This tests the slabs, the energies and that rule together, and says nothing of any one energy's accuracy. The simpler comparisons of rates that are given here weren't tested themselves, and neither they nor the methods' agreement should be read as a forecast of whether or where a film grows. Each surface is one small, ideal patch, which is taken to stay as it is. A rate is that of the most reactive site that was found, however scarce, so a face with few such sites can seem as reactive as one with many. Steps, grain boundaries, dirt, later reactions, the precursor's decomposition in the gas and the growth of nuclei are left out, so a ratio of first steps' rates isn't a film's selectivity. This method's transition states missed our check against measurements: r²SCAN+rVV10 put 18 of 19, mostly of small molecules on silicon and metals, lower against the gas than experiments do, and was off by 0.38 eV on average (76% of their mean size, or 3.7 decades in a rate at 250 °C), and rev-vdW-DF2 by 0.30 eV (59%). A second check judged r²SCAN+rVV10's mean errors by pass marks that we fixed beforehand. Its measurements are mostly of small molecules, and its desorptions mostly of weakly bound ones, near 200 K. The 55 free-energy barriers to desorption from metals were 22% off, mostly too high, which passes, but is no better than guessing one value for all (rev-vdW-DF2 was 30% off, mostly too low, and misses). Without Au and Ag r²SCAN+rVV10's error is 32%, which would miss. The 31 on bare oxides and graphite were 18% off, which passes (rev-vdW-DF2 was 29% off, and misses). The 20 prefactors of desorption were 1.5 decades off, mostly too high, which only just passes, but is no better than guessing one value for all. The 16 free-energy barriers to a first reaction on metals were 26% off, mostly too low, which misses (rev-vdW-DF2 was 26% off, mostly too low, and misses). The 14 free-energy barriers to a layer's decomposition on metals were 51% off, mostly too high, which misses, and is no better than guessing one value for all (rev-vdW-DF2 was 50% off, and misses). The worst was four times too high, in a perfect layer that left its fragments no free site, and 3 more layers gave no value. The 10 chances that a precursor reacts at a collision were 4.2 decades off, too high in 8, which misses, and is no better than guessing one value for all (rev-vdW-DF2 was 4.0 decades off, too high in 8, and misses). About half of those references are our estimates from the dose that saturates a face, whereas the calculation is for its best site. The 12 chances that H₂ or CH₄ reacts at a collision with a metal were 1.6 decades off, too high in 12, which passes (rev-vdW-DF2 was 1.0 decades off, too high in 10, and passes). The 43 full layers' densities were 27% off, which misses. On metals the outcome was right for 42 of 43 molecules that react on heating, and 18 of 27 that leave whole, which misses. Another 5 of its slowest cases hadn't ended. No rate was checked for a precursor of Mo, Ru or Hf, on a native oxide, or for any precursor on a layer. The SiOCH slab may not be in its lowest form. ", "definitions": "Energies are electronic ones, in eV, with no zero-point term. A binding energy, a top and a reaction energy count from the surface and the molecule apart, and are negative where they lie lower. A reaction's top is its highest saddle, or what stands in for one, and its products may lie higher still. Its barrier is that top above the whole molecule's bound state, as it's given. No barrier was searched between that state and the gas or a path's start, so the desorption barrier is taken as the binding's size. A reaction's values are those of the site where its path was followed, and its product may lie lower at another. A table of the fastest reaction's rates takes each method's own fastest at each temperature. A star marks what is bound to the surface, and ·H a molecule or ligand that has taken up a hydrogen.", "rates": {"about": "Rates are by transition-state theory, from each named method's energies on r²SCAN+rVV10's structures, with a value for each temperature. The spread is the range of the methods' logarithms. rev-vdW-DF2 and optB88-vdW are close kin, so their agreement shows little. Gases are ideal, with their translation, rigid rotation, symmetry number and spin. Calculated vibrations are r²SCAN+rVV10's harmonic ones, of the whole molecule and of the surface's light atoms that it engages. A small imaginary one counts as real, and any under 50 cm⁻¹ is raised to that. Estimated vibrations come from a rule of ours, which turns a gas's rigid motions into soft vibrations and is fitted to calculated ones, so their prefactors are only typical ones. On 919 calculated states, most of them outside that fit, it misses the free energy's thermal part by 12% on average (about 13-fold in a rate at 280 °C), and by far more with bulky ligands, so it's shifted to match a like calculated state where there is one. Where H₂ meets a precursor's fragment, the estimate for a top or an added product is instead the median of the like calculated ones, which misses those by 7% on average. Every site is taken to cover 0.2 nm², to match the calculated one, to ignore its neighbours and to trap each molecule that strikes it while it's empty. Desorption follows from that by detailed balance. “At once” marks a constant over kT/h, about 10¹³ s⁻¹, where this theory fails and no spread is given. A reaction's rate is how fast an unreacted site is converted for good, if that were its only reaction. A product can fall back until its by-product leaves, or until a further step uses it up, which is assumed to take a second. Only the time that a site spends unreacted is counted, so a rate can exceed that step's. An H atom that splits off an arriving molecule on a metal is assumed not to return. The rate includes the wait for a molecule, so it can't exceed the collisions, and methods that all reach that limit may still differ on the barrier. Tunnelling, other conformers and a weakly bound molecule's free gliding are left out, so the spread isn't the whole error. These are single steps on an ideal face, and not rates of growth.", "celsius": [250, 400, 550], "pressures_Pa": {"precursor": 10, "co-reactant": 100}}, "surfaces": {"Mo(110)": {"is": "bare Mo(110)", "work_function_eV": {"r²SCAN+rVV10": 4.74}}, "SiOCH": {"is": "methylated amorphous SiO₂ (a model of SiOCH), with 2.8 Si–CH₃ and 1.4 OH per nm²", "note": "This is one patch of 1.5 nm² of one glass, whose sites differ from each other and from other patches'. It has strained small rings, and hollows about 5 Å deep. Its methyls are all on top, where a real low-k film also has them inside, and often pores.", "slab's_band_edges_from_the_vacuum_eV": {"r²SCAN+rVV10": {"highest_filled": -7.73, "lowest_empty": -1.43}, "HSE06-D3(BJ)": {"highest_filled": -8.57, "lowest_empty": -1.24}}}}, "precursor_on_the_clean_surfaces": {"Mo(110)": {"cell": "1.12 nm², 64 atoms before the gas, 3×3 k-points and 570 eV", "whole_molecule": "No adsorbed state in which it stays whole is given.", "fastest_reaction_by_r²SCAN+rVV10_at_400_C": {"equation": "MoOF₄ → MoOF₃* + F*", "doubts": ["Some of these results are doubtful; see the notes after them."], "sort": "scission of its Mo–F bond", "bader_charge_of_the_gas's_atoms_at_its_end_e": -2.09, "reaction_energy_eV": {"r²SCAN+rVV10": -4.78, "rev-vdW-DF2": -4.22, "optB88-vdW": -4.32, "spread": "0.56 eV (12%)"}, "vibrations": "calculated", "notes_on_the_results": {"doubts": ["No barrier was found on the path to its product, so its rate is an upper limit.", "Its reaction energy is that of a lower form of the product, to which no way was calculated."]}}, "log10_rate_of_the_fastest_reaction_per_site_per_second": {"r²SCAN+rVV10": [4.2, 4.2, 4.1], "rev-vdW-DF2": [4.2, 4.2, 4.1], "optB88-vdW": [4.2, 4.2, 4.1], "spread": [0.0, 0.0, 0.0]}, "other_reactions": [{"equation": "MoOF₄ → MoF₄* + O*", "doubts": ["Some of these results are doubtful; see the notes after them."], "r²SCAN+rVV10": {"top_eV": -4.09, "reaction_energy_eV": -5.01}, "notes_on_the_results": {"doubts": ["Another proposed path, which might be lower, came to nothing in DFT.", "One of its bonds parts where no saddle was located, so its saddle is that of another stage."]}}], "notes_on_the_results": {"doubts": ["No bound state of the whole molecule was found, as the poses that DFT relaxed reacted."]}}, "SiOCH": {"cell": "1.45 nm², 109 atoms before the gas, 1×1 k-points and 570 eV", "whole_molecule": {"held_by": "1 bond between its Mo and the face's O and 1 hydrogen bond between its F and the face's H", "shortest_distances_Å": {"its Mo to the face's O": 2.45, "its F to the face's H": 1.89}, "bader_charge_of_the_bound_molecule_e": -0.07, "binding_energy_eV": {"r²SCAN+rVV10": -0.91, "rev-vdW-DF2": -0.7, "optB88-vdW": -0.88, "HSE06-D3(BJ)": -0.87, "ωB97M-V": -0.9, "spread": "0.21 eV (23%)"}, "vibrations": "calculated", "desorption": {"log10_prefactor_per_second_at_400_C": 16.8, "log10_rate_constant_per_second": {"r²SCAN+rVV10": [9.3, 11.0, 12.1], "rev-vdW-DF2": [11.3, 12.6, "at once"], "optB88-vdW": [9.6, 11.3, 12.3], "HSE06-D3(BJ)": [9.8, 11.4, 12.3], "ωB97M-V": [9.5, 11.1, 12.1], "spread": [2.0, 1.6, null]}}}, "fastest_reaction_by_r²SCAN+rVV10_at_400_C": {"equation": "O–H* + MoOF₄ → O–MoOF₃* + HF", "sort": "exchange of its F with the face's O–H", "lengths_at_its_top_Å": {"O–H, parting": 1.19, "H–F, forming": 1.17, "Mo–O, forming": 2.06}, "barrier_eV": {"r²SCAN+rVV10": 0.85, "rev-vdW-DF2": 0.78, "optB88-vdW": 0.81, "HSE06-D3(BJ)": 0.82, "ωB97M-V": 0.95, "spread": "0.17 eV (20%)"}, "top_eV": {"r²SCAN+rVV10": -0.06, "rev-vdW-DF2": 0.07, "optB88-vdW": -0.07, "HSE06-D3(BJ)": -0.05, "ωB97M-V": 0.05, "spread": "0.14 eV"}, "reaction_energy_with_the_by_product_in_the_gas_eV": {"r²SCAN+rVV10": -0.03, "rev-vdW-DF2": -0.02, "optB88-vdW": -0.1, "HSE06-D3(BJ)": -0.21, "ωB97M-V": -0.06, "spread": "0.19 eV"}, "desorption_barrier_of_the_by_product_eV": {"r²SCAN+rVV10": 0.58, "rev-vdW-DF2": 0.46, "optB88-vdW": 0.5, "HSE06-D3(BJ)": 0.42, "ωB97M-V": 0.51, "spread": "0.16 eV (28%)"}, "vibrations": "calculated", "log10_prefactor_per_second_at_400_C": 12.4}, "log10_rate_of_the_fastest_reaction_per_site_per_second": {"r²SCAN+rVV10": [0.1, 0.0, -0.1], "rev-vdW-DF2": [-1.2, -1.0, -0.9], "optB88-vdW": [0.2, 0.0, -0.1], "HSE06-D3(BJ)": [0.0, -0.1, -0.1], "ωB97M-V": [-1.0, -0.9, -0.8], "spread": [1.4, 1.0, 0.8]}, "other_reactions": [{"equation": "MoOF₄ → MoOF₃* + F*, opening one of the face's Si–O bonds", "doubts": ["Some of these results are doubtful; see the notes after them."], "r²SCAN+rVV10": {"top_eV": 0.14, "reaction_energy_eV": -0.13}, "notes_on_the_results": {"doubts": ["At 400 °C its product mostly falls back.", "One of its bonds parts where no saddle was located, so its saddle is that of another stage."]}}, {"equation": "O–H* + MoOF₄ → O–MoF₄(OH)*", "doubts": ["Some of these results are doubtful; see the notes after them."], "r²SCAN+rVV10": {"top_eV": 0.56, "reaction_energy_eV": -0.38}, "notes_on_the_results": {"doubts": ["At 400 °C its product mostly falls back.", "Its saddle is DFT's version of a proposed path's top, and wasn't joined to the reactants and the product, so a higher one may lie on the way."]}}]}}, "co_reactant_on_the_clean_surface": {"Mo(110)": {"cell": "1.12 nm², 64 atoms before the gas, 3×3 k-points and 510 eV", "whole_molecule": {"held_by": "2 bonds between its H and the face's Mo", "shortest_distances_Å": {"its H to the face's Mo": 1.88}, "its_most_stretched_bond": "H–H, by 17%", "bader_charge_of_the_bound_molecule_e": -0.17, "binding_energy_eV": {"r²SCAN+rVV10": -0.5, "rev-vdW-DF2": -0.4, "optB88-vdW": -0.35, "spread": "0.15 eV (30%)"}, "vibrations": "calculated", "desorption": {"log10_prefactor_per_second_at_400_C": 14.4, "log10_rate_constant_per_second": {"r²SCAN+rVV10": [10.2, 11.2, 11.7], "rev-vdW-DF2": [11.1, 11.9, 12.3], "optB88-vdW": [11.6, 12.3, 12.6], "spread": [1.4, 1.1, 0.9]}}}, "fastest_reaction_by_r²SCAN+rVV10_at_400_C": {"equation": "H₂ → H* + H*", "doubts": ["Some of these results are doubtful; see the notes after them."], "sort": "scission of its H–H bond", "lengths_at_its_top_Å": {"H–H, parting": 1.06}, "bader_charge_of_the_gas's_atoms_at_its_end_e": -0.98, "barrier_eV": {"r²SCAN+rVV10": 0.05, "rev-vdW-DF2": 0.07, "optB88-vdW": 0.08, "spread": "0.03 eV"}, "top_eV": {"r²SCAN+rVV10": -0.45, "rev-vdW-DF2": -0.34, "optB88-vdW": -0.27, "spread": "0.18 eV (40%)"}, "reaction_energy_eV": {"r²SCAN+rVV10": -1.62, "rev-vdW-DF2": -1.41, "optB88-vdW": -1.33, "spread": "0.29 eV (18%)"}, "vibrations": "calculated", "log10_prefactor_per_second_at_400_C": 13.0, "notes_on_the_results": {"doubts": ["By r²SCAN+rVV10 at 400 °C its H could return within a second, so its rate holds only if that H is carried off."]}}, "log10_rate_of_the_fastest_reaction_per_site_per_second": {"r²SCAN+rVV10": [6.2, 6.2, 6.1], "rev-vdW-DF2": [6.2, 6.1, 6.0], "optB88-vdW": [6.2, 6.0, 5.9], "spread": [0.0, 0.2, 0.2]}}}, "co_reactant_on_what_the_precursor_leaves_at_250_C": {"SiOCH": {"the_fragment": "It's the product of O–H* + MoOF₄ → O–MoOF₃* + HF. The fragment is taken as given. By r²SCAN+rVV10 at 250 °C and 10 Pa it forms at 10^0.1 s⁻¹ for each site. An atom that is called the face's may be the fragment's.", "cell": "1.45 nm², 113 atoms before the gas, 1×1 k-points and 570 eV", "whole_molecule": {"held_by": "no bond or hydrogen bond, going by distances", "shortest_distances_Å": {"its H to the face's Mo": 2.74}, "bader_charge_of_the_bound_molecule_e": 0.02, "binding_energy_eV": {"r²SCAN+rVV10": -0.11, "rev-vdW-DF2": -0.11, "optB88-vdW": -0.11, "HSE06-D3(BJ)": -0.11, "ωB97M-V": -0.11, "spread": "0.00 eV (0%)"}, "vibrations": "calculated", "desorption": {"log10_rate_constant_per_second": {"r²SCAN+rVV10": ["at once", "at once", "at once"], "rev-vdW-DF2": ["at once", "at once", "at once"], "optB88-vdW": ["at once", "at once", "at once"], "HSE06-D3(BJ)": ["at once", "at once", "at once"], "ωB97M-V": ["at once", "at once", "at once"]}}}, "fastest_reaction_by_r²SCAN+rVV10_at_400_C": {"equation": "MoOF₃* + H₂ → MoHOF₂* + HF", "sort": "transfer of its hydrogen to the fragment's F", "lengths_at_its_top_Å": {"H–H, parting": 0.95, "H–F, forming": 1.26, "Mo–H, forming": 1.93}, "barrier_eV": {"r²SCAN+rVV10": 1.52, "rev-vdW-DF2": 1.52, "optB88-vdW": 1.57, "HSE06-D3(BJ)": 1.6, "ωB97M-V": 1.63, "spread": "0.11 eV (7%)"}, "top_eV": {"r²SCAN+rVV10": 1.41, "rev-vdW-DF2": 1.41, "optB88-vdW": 1.46, "HSE06-D3(BJ)": 1.49, "ωB97M-V": 1.51, "spread": "0.10 eV (7%)"}, "reaction_energy_with_the_by_product_in_the_gas_eV": {"r²SCAN+rVV10": 1.3, "rev-vdW-DF2": 1.22, "optB88-vdW": 1.3, "HSE06-D3(BJ)": 1.01, "ωB97M-V": 1.04, "spread": "0.29 eV (22%)"}, "desorption_barrier_of_the_by_product_eV": {"r²SCAN+rVV10": 0.67, "rev-vdW-DF2": 0.56, "optB88-vdW": 0.61, "HSE06-D3(BJ)": 0.53, "ωB97M-V": 0.61, "spread": "0.14 eV (21%)"}, "vibrations": "calculated", "log10_prefactor_per_second_at_400_C": 11.1}, "log10_rate_of_the_fastest_reaction_per_site_per_second": {"r²SCAN+rVV10": [-10.6, -7.5, -5.5], "rev-vdW-DF2": [-10.6, -7.5, -5.5], "optB88-vdW": [-11.1, -7.9, -5.8], "HSE06-D3(BJ)": [-11.4, -8.1, -6.0], "ωB97M-V": [-11.6, -8.3, -6.1], "spread": [1.0, 0.8, 0.6]}, "other_reactions": [{"equation": "MoOF₃* + H₂ → MoHF₃(OH)*", "r²SCAN+rVV10": {"top_eV": 2.0, "reaction_energy_eV": 0.98}, "notes_on_the_results": {"doubts": ["At 400 °C its product mostly falls back."]}}]}}, "comparison": {"about": "These are calculated steps on ideal slabs, and no forecast of whether or where a film grows, even where the methods agree. A rule that we built on such steps called 22 of 50 published cases of selective deposition rightly (44%), where always saying “no selectivity” gets 25. What follows comes from the same states as the rates above. The precursor's uptake is how often an empty site gains it for at least a second. Where the bound molecule stays that long, every collision is assumed to count, less any that a calculated saddle before that state turns back. Otherwise it's the collisions times the chance of its likeliest reaction that leaves its central atom there. It has a range where a product can fall back or carry that atom off, or where the whole molecule, if it ignored its neighbours, would fill most sites but leaves within a second, as the further step that uses that state up takes a second or no time. Where r²SCAN+rVV10 has a by-product leave within that second, its calculated exit is the further step, and gives no range.", "log10_of_the_precursor's_uptake_on_Mo(110)_over_that_on_SiOCH": {"r²SCAN+rVV10": [4.1, 4.2, 4.2], "rev-vdW-DF2": [5.4, 5.2, 5.0], "optB88-vdW": [4.1, 4.2, 4.2], "spread": [1.3, 1.0, 0.8]}, "at_400_C": "By r²SCAN+rVV10, on Mo(110) the precursor is taken up by reacting (MoOF₄ → MoOF₃* + F*), at about 10^4 s⁻¹. On Mo(110) DFT didn't search for a barrier on the way to that path's start, so the rate may be too high. On SiOCH the precursor is taken up by reacting (O–H* + MoOF₄ → O–MoOF₃* + HF), at about 10^0 s⁻¹. Its calculated uptake is at least tenfold faster on Mo(110) by all 3 methods. It's over 1 s⁻¹ on both by optB88-vdW."}, "run_times": {"about": "Measured hours of all the calculations that this pair draws on, most of which other records share. A card is a GPU.", "programs": ["dft", "dft", "PET-MAD-S 1.6.0", "simple-dftd3 1.7"], "r²SCAN+rVV10": {"core_hours": 441.83}, "rev-vdW-DF2": {"core_hours": 35.53}, "optB88-vdW": {"core_hours": 45.62}, "HSE06-D3(BJ)": {"core_hours": 36.73, "card_hours": 0.03}, "ωB97M-V": {"core_hours": 62.38, "card_hours": 0.04}, "searches, and other runs": {"core_hours": 189.76, "card_hours": 0.1}}}